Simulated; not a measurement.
{"formula": "BeSnAs2", "space_group": "I-42d", "property": "point defect", "of": {"defect": "Cr on Sn's site"}, "method": {"name": "HSE06 supercell at one k-point, with the atoms held where r²SCAN left them after a search in PBEsol, and corrected for its size", "program": "VASP 6.6.1, with our DFT code for the band gap and the permittivities, our DFT code for the step to the valence-band top, and pydefect 0.10.1 for the correction", "known_error": "Twelve levels of V to Ni in five semiconductors, none an oxide or halide, lay 0.2 eV too near the valence band on average and up to 0.75. Any check of this hybrid's levels against measurement, here or in the notes, used r²SCAN's step from the supercell's highest filled level to the valence-band top. None was repeated with the hybrid's own step, which is used here. That step is calculated in our DFT code, and is taken to be the same in VASP."}, "notes": ["Charges from +2 to −2 were calculated, in a supercell of 48 atoms whose images lie 10.5 Å apart. There, at one mean-value k-point, away from Γ, VASP relaxed 25 defect structures with PBEsol, and then, with r²SCAN, the best at each charge that the defect held. A relaxation stops, often at its first step in the second functional, once it is predicted to gain under 4 meV more in the first or 8 meV in the second, and that gain is counted. One that runs out of steps may have up to 50 meV left. The size correction (after Kumagai and Oba) uses a static permittivity of 13.2 to 13.3 by axis.", "Only the nearest neighbours are listed, so longer bonds may be left out.", "The remaining notes are on the crystal's structure and ground state.", "With spin–orbit coupling a gap in r²SCAN is usually too narrow, so it needn't be nearer the real one than the gap without."], "values": {"host_band_gap_eV": 1.33, "stable_charges": [0, -1, -2], "transition_levels": [{"charges": "0/-1", "above_valence_band_eV": 0.3, "below_conduction_band_eV": 1.03}, {"charges": "-1/-2", "above_valence_band_eV": 1.08, "below_conduction_band_eV": 0.25}]}, "structure": {"cell": {"a": 5.613, "c": 11.295}, "sites": [["Be", "4a", 0, 0, 0], ["Sn", "4b", 0, 0, 0.5], ["As", "8d", 0.1974, 0.25, 0.125]], "relaxed_in": "r²SCAN", "starting_structure": "a calculated one from the Materials Project"}, "ground_state": {"method": "r²SCAN", "program": "our DFT code", "energy_above_hull_meV_per_atom": 0, "magnetic_order": "none"}, "notes_on_the_results": {"notes": ["VASP then ran HSE06 on three of the defect's structures and on the perfect cell, with the atoms held. Those are the states that were stable in r²SCAN or might become so, and the hybrid hasn't tested any other charge. The valence-band top is the perfect cell's highest level, moved by HSE06's own step from its k-point to the true top, and the gap of 1.3 eV is HSE06's by our DFT code. These values leave out spin–orbit coupling, which narrows the ground state's gap by 0.11 eV. The step from the perfect cell's highest filled level to the valence-band top is 0.62 eV, by two HSE06 runs in our DFT code on r²SCAN's structures: the perfect supercell at its one k-point, and the crystal's own cell on a k-mesh. Having only one k-point shifts that level, usually downwards through the exact exchange, and counting the step from it cancels that error.", "As the Fermi level rises through the gap, the defect's charge goes from 0 to −1, then −2. (0/−1) lies 0.30 eV above the valence-band top and 1.03 eV below the conduction-band bottom. (−1/−2) lies 1.08 eV above the valence-band top and 0.25 eV below the conduction-band bottom. No positive state was found to be stable in the gap.", "Counting from the valence-band top, the study from r²SCAN's energies, in the same gap, has (0/−1) at 0.53 eV; (−1/−2) at 1.25 eV.", "At a charge of 0, with two unpaired electrons and 78% of the atoms' spin on one Cr, it has 4 As at 2.46 Å, where Sn had 4 As at 2.62 Å. At a charge of −1, with three unpaired electrons and 86% of the atoms' spin on one Cr, it has 4 As at 2.50 Å, where Sn had 4 As at 2.62 Å. At a charge of −2, with four unpaired electrons and 91% of the atoms' spin on one Cr, it has 4 As at 2.50 to 2.53 Å, where Sn had 4 As at 2.62 Å.", "At a charge of 0 at least one starting structure didn't settle, or rearranged the whole cell, and is left out. Where Cr has a partly filled d or f shell, its levels are less sure, since its structures and spins are r²SCAN's, and a hybrid too can misplace such a shell. That near the conduction-band bottom, and at so high a charge, (−1/−2) may not lie in the gap at all, given the error of the correction for the cell's size.", "The remaining notes are on the crystal's structure and ground state.", "At its size, the gap in r²SCAN is typically 20 to 40% too narrow, by our tests, and can be under half the real one."]}, "run_times": {"this_property": ["Our DFT code, r²SCAN single point (8 atoms, 75 k-points): 9 s on 4 vCPUs (Intel Xeon Platinum 8375C).", "Our DFT code, HSE06 single point with band energies, 2 runs (8 atoms, 75 k-points, bands at 1 k-point): 29 s each on 16 vCPUs.", "Our DFT code, r²SCAN single point with band energies (8 atoms, 5×5×5 k-mesh, bands at 4 k-points): 6 s on 4 vCPUs (AMD EPYC).", "Our DFT code, r²SCAN DFPT Γ-point phonons, permittivity and Born charges with their ground state (8 atoms, 147 k-points, 8×8×8 k-mesh for the density and further k-points of its own for the field's response): 5.8 min on 4 vCPUs (Intel Xeon Platinum 8375C).", "pydefect, finite-size charge corrections, 22 runs: 2 to 3 s each on 4 vCPUs (AMD EPYC), summing to 49 s.", "Our DFT code, HSE06 single point of the perfect supercell for the step to the valence-band top (48 atoms, 1 k-point): 18 s on 16 vCPUs (Intel Xeon).", "Our DFT code, HSE06 single point with band edges for the step to the valence-band top (8 atoms, 125 k-points): 18 s on 16 vCPUs (Intel Xeon).", "Its runs, timed or not, include those on the perfect crystal, and the semilocal search for the defect's structures."]}}